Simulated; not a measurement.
{"formula": "Co3Se4O10Cl2", "space_group": "C2/m", "property": "Bader charges", "method": {"name": "r²SCAN+U (U = 2.3 eV on Co), with Bader's analysis of the density", "program": "our DFT code", "known_error": "In our tests on over 100 crystals, our DFT code's and VASP's mean charges of an element differed by 0.01 e in the median, and by about 0.3 e at most, in perchlorates, where our DFT code's match a calculation with all the electrons."}, "notes": ["Sites are numbered by element in the order of the structure's list, and are given only where an element's atoms differ by 0.05 e or more.", "A Bader charge is not an oxidation state: in a salt it's usually smaller, and in an alloy it also counts how the atoms share the space.", "Our own script averages the atoms' charges, and gives any maximum of the density on a bond between two like atoms of a non-metal or metalloid to those atoms.", "The remaining notes are on the crystal's structure and ground state.", "In our tests on oxides, the gap in r²SCAN with a U missed measured ones by 0.5 eV on average, and was about as often too wide as too narrow.", "r²SCAN+U can choose the wrong magnetic order, or give one to a crystal that really has none."], "structure": {"cell": {"a": 7.261, "b": 13.992, "c": 5.88, "beta": 107.32}, "sites": [["Co", "2a", 0, 0, 0], ["Co", "4h", 0, 0.1285, 0.5], ["Se", "8j", 0.1521, 0.3386, 0.7749], ["Cl", "4i", 0.2103, 0, 0.7482], ["O", "4h", 0, 0.387, 0.5], ["O", "8j", 0.1403, 0.1085, 0.2363], ["O", "8j", 0.1877, 0.2253, 0.7126]], "relaxed_in": "r²SCAN+U (U = 2.3 eV on Co)", "starting_structure": "a calculated one from the Materials Project"}, "values": {"mean_charges_e": {"Co": 1.42, "Se": 2.1, "Cl": -0.67, "O": -1.13}, "charges_of_unlike_sites_e": {"O1": -1.06, "O2": -1.16, "O3": -1.14}, "mean_basin_volumes_Å3": {"Co": 9.7, "Se": 15.8, "Cl": 25.9, "O": 14.1}}, "ground_state": {"method": "r²SCAN+U", "program": "our DFT code", "energy_above_hull_meV_per_atom": 0, "magnetic_order": "ferrimagnetic"}, "run_times": {"this_property": ["Our DFT code, r²SCAN+U single point with Bader charges (19 atoms, 150 k-points, spin-polarised): 2.0 min on 16 vCPUs (AMD EPYC)."]}}